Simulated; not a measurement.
{"property": "hyperfine couplings of a paramagnetic defect, as ESR and ENDOR would see them", "host": "quartz-type GeO₂", "formula": "GeO2", "defect": "F on a site of O next to a vacancy of Ge", "symbol": "F_O–v_Ge", "charge": 0, "spin_S": "1/2", "method": "Every coupling is calculated by DFT, and not measured, in the plane-wave PAW program VASP 6.6.1 (a patched build), with the tensors as in Szász, Hornos, Marsman and Gali (Phys. Rev. B 88, 075202). Each is under its method's name: the screened hybrid HSE06; DD-PBE0, an unscreened hybrid with a share of 1/ε∞ = 0.339 of exact exchange (with ε∞ from r²SCAN in our DFT code); the meta-GGA r²SCAN; or the GGA PBEsol. With less exact exchange a trapped carrier tends to spread further. The cell has 126 sites, on r²SCAN's lattice from our DFT code, with the Γ point alone, a cutoff of 400 eV and the PAW files F, Ge_d_GW and O. The starting structure and the spin came from an earlier search over sites, shapes and spins, in r²SCAN and HSE06 in our DFT code. HSE06 relaxed it at that spin, aiming at forces under 0.05 eV/Å. Each method was then made self-consistent at that one structure and spin, from HSE06's orbitals. The contact term includes VASP's perturbative term for the core's polarisation at F and O, which VASP finds with a GGA's potential in every method. It leaves out the frozen core's polarisation at Ge. The calculation is scalar-relativistic, with no spin–orbit coupling, and so has no g shift and no orbital term. It has no vibrations either. Nuclear spins, moments and abundances are from EasySpin's table, after Stone (IAEA INDC(NDS)-0658 and 0650).", "lab_check": "For nuclei other than transition-metal guests' own, the method passed its check against 73 measured couplings of 45 centres: HSE06's median error in a coupling's size was 7%, with 65 within 30%. DD-PBE0's was 7%, r²SCAN's 10% and PBEsol's 19%. HSE06's median error in 16 measured quadrupole couplings' sizes was 8%, and 58 of 71 centres had the point group of their source's model. Signs weren't checked, and many of the measured values were read from abstracts or from others' tables. Another 8 measured centres have no finished calculation.", "known_error": "In tests in HSE06 on a few centres, the largest coupling of the atom with the most spin changed by up to 7% in a cell twice as large (5 centres, in SiC, AlN, Si₃N₄ and HfO₂), by up to 3% with a higher cutoff and finer grids (9 centres), and by under 1% when relaxed further (10). In the first two of those tests, weaker couplings changed by up to 11% and 6%. All of those were at the Γ point. For five more centres in smaller cells of InGaZnO₄, In₂O₃ and ZnO, three of them at a mean-value point, the higher cutoff and finer grids changed none by over 4%. In narrower gaps the spin reaches further, and the errors are larger: for Se⁺ in Si, in PBEsol, 512 sites on a mesh changed the nearest Si's coupling by about 20%, and a weaker one by over a factor of two. Each PAW file was tested on a few small radicals or free ions, against all-electron X2C in PySCF in the same functional, with the coupling's operator by our own code. Each isotope below has VASP's error in a for the worst test with s-like spin, and for the worst with pure p or d spin, whose a comes from polarisation alone, where there was such a test. Those errors are percentages of the all-electron HSE06 value, and a positive one lies on the side away from zero. With p or d spin, much of r²SCAN's and PBEsol's difference from HSE06 in a is this error in the core's treatment, so b and the atoms' spins compare the functionals more fairly. The field gradients weren't tested in that way. Quadrupole couplings of B, Zn, Ga, Ge and In may be somewhat off. Searching 61 defects again, with three times the random moves, found a lower state at 7 of their 183 stable charges (4%).", "definitions": "Couplings are for H = S·A·I, with the state's whole spin S, and include the sign of the isotope's magnetic moment. The isotropic part a is the contact term. The axial part b is half of the dipolar principal value of largest size, so an axial tensor has a + 2b along its axis and a − b across it. At g = 2, 28.0 MHz splits a line by 1 mT. Vzz is the electric field gradient's principal value of largest size, and η is |Vxx − Vyy|/|Vzz|. In the methods other than HSE06, b and Vzz are from the principal values whose axes lie nearest to HSE06's. An atom's spin is the net spin, in electrons, of all the space that is nearer to it than to any other atom, so a vacancy's is shared among its neighbours. The parts by angular momentum are those within its PAW sphere, which misses much of a diffuse orbital and can take in some of a neighbour's. Places are in Å from the defect's middle. They and the axes are in the Cartesian frame of the primitive cell below. A small v is a vacancy.", "structure_in_HSE06": {"in_words": "One O lies between the sites, with 1 O at 1.45 Å and 1 Ge at 1.81 Å. One F lies on a 2-fold site of O, with 1 Ge at 1.71 Å. A 4-fold site of Ge is empty, 1.18 Å from the O and 1.90 Å from the F. A 2-fold site of O is empty, 1.43 Å from the O and 2.93 Å from the F. The two empty sites are 1.74 Å apart. Those two atoms are 2.67 Å apart. A host's atom between the sites, with an empty site beside it, has sometimes just swung aside, with its bonds whole.", "atoms_as_element_x_y_z_spin": ["O -0.50 -0.23 0.85 0.01", "F 1.56 -0.25 -0.84 0.00", "O -0.83 -1.58 1.27 0.00", "Ge -1.59 0.95 1.68 0.00", "Ge 2.35 -0.95 -2.19 0.00", "O -1.01 -1.24 -1.77 0.96", "O -2.33 2.15 0.69 0.00"]}, "spin_on_all_atoms_by_element": {"HSE06": {"F": 0.0, "Ge": -0.01, "O": 1.01}, "DD-PBE0": {"F": 0.0, "Ge": -0.01, "O": 1.01}, "r²SCAN": {"F": 0.0, "Ge": -0.01, "O": 1.01}, "PBEsol": {"F": 0.0, "Ge": 0.0, "O": 1.0}}, "isotopes": {"¹⁷O": {"I": "5/2", "γ/2π_MHz/T": -5.774, "Q_barn": -0.0256, "natural_abundance_percent": 0.038, "tests_on_radicals": {"with s-like spin": {"all_electron_a_in_HSE06_MHz": -275, "VASP's_error_percent": {"HSE06": 3, "r²SCAN": 15, "PBEsol": 6}}, "with pure p spin": {"all_electron_a_in_HSE06_MHz": -58.8, "VASP's_error_percent": {"HSE06": 5, "r²SCAN": 69, "PBEsol": 19}}, "VASP's_error_in_b_in_HSE06_percent": 2}}, "¹⁹F": {"I": "1/2", "γ/2π_MHz/T": 40.078, "natural_abundance_percent": 100.0, "tests_on_radicals": {"with s-like spin": {"all_electron_a_in_HSE06_MHz": 999, "VASP's_error_percent": {"HSE06": -1, "r²SCAN": 7, "PBEsol": 0}}, "with pure p spin": {"all_electron_a_in_HSE06_MHz": 153, "VASP's_error_percent": {"HSE06": 32, "r²SCAN": 205, "PBEsol": 59}}, "VASP's_error_in_b_in_HSE06_percent": 1}}, "⁷³Ge": {"I": "9/2", "γ/2π_MHz/T": -1.49, "Q_barn": -0.19, "natural_abundance_percent": 7.73, "tests_on_radicals": {"with s-like spin": {"all_electron_a_in_HSE06_MHz": -209, "VASP's_error_percent": {"HSE06": -3, "r²SCAN": -4, "PBEsol": 0}}, "with pure p spin": {"all_electron_a_in_HSE06_MHz": -60.2, "VASP's_error_percent": {"HSE06": -12, "r²SCAN": -18, "PBEsol": 1}}, "VASP's_error_in_b_in_HSE06_percent": -1}}}, "about_the_shells": "No symmetry was imposed on the runs. The approximate point group has those of the crystal's operations that keep the nearby atoms within 0.07 Å (0.2 Å in a flexible network, if its bonds match), and the main spins and their couplings within 15%, in HSE06 or on a mesh if one was run. Spins and tensors are averaged over it, since the supercell and its k-point often have less symmetry than the defect. Where they split like nuclei by more than that, the group found is too low. A shell is the nuclei of one element that lie about as far from the defect's middle and whose principal values match within about 5% of the largest, by symmetry or by chance. Its values are their mean, and its place, neighbours and axis are those of one of them. Only the defect's own atoms, those with the most spin and the most strongly coupled are given, and none that lies nearly as close to the defect's image in the next cell. The values are for one frozen structure, whose spin can be gathered on fewer atoms than ESR finds. A real centre that hops or tunnels between like distortions shows their average, and one on another of the host's sites may differ.", "approximate_point_group": "C1", "shells": [{"nucleus": "¹⁷O", "count": 1, "role": "the defect's own", "place_Å": "-0.50 -0.23 0.85", "from_the_nearest_atom_with_the_most_spin_Å": 2.86, "neighbours": "1 O at 1.45 Å and 1 Ge at 1.81 Å", "spin_on_each_atom": {"HSE06": 0.014, "DD-PBE0": 0.011, "r²SCAN": 0.03, "PBEsol": 0.101}, "spin_in_its_sphere_in_HSE06": {"s": 0.001, "p": 0.012}, "isotropic_a_MHz": {"HSE06": -6.68, "DD-PBE0": -6.1, "r²SCAN": -10.7, "PBEsol": -14.6}, "core's_part_of_a_in_HSE06_MHz": 1.97, "axial_b_MHz": {"HSE06": -2.69, "DD-PBE0": -2.14, "r²SCAN": -5.46, "PBEsol": -17.1}, "principal_values_in_HSE06_MHz": [-12.1, -4.01, -3.96], "axis_of_b_in_HSE06": "0.34 0.17 0.93", "quadrupole_coupling_eQVzz/h_MHz": {"HSE06": -18.3, "DD-PBE0": -18.6, "r²SCAN": -18.0, "PBEsol": -16.6}, "η_in_HSE06": 0.62}, {"nucleus": "¹⁹F", "count": 1, "role": "the defect's own", "place_Å": "1.56 -0.25 -0.84", "from_the_nearest_atom_with_the_most_spin_Å": 2.91, "neighbours": "1 Ge at 1.71 Å", "spin_on_each_atom": {"HSE06": 0.0, "DD-PBE0": 0.0, "r²SCAN": 0.0, "PBEsol": 0.0}, "isotropic_a_MHz": {"HSE06": -0.95, "DD-PBE0": -1.04, "r²SCAN": -2.06, "PBEsol": -1.76}, "core's_part_of_a_in_HSE06_MHz": -0.12, "axial_b_MHz": {"HSE06": 3.0, "DD-PBE0": 2.89, "r²SCAN": 3.13, "PBEsol": 3.86}, "principal_values_in_HSE06_MHz": [5.06, -4.0, -3.9], "axis_of_b_in_HSE06": "0.93 0.32 0.18"}, {"nucleus": "¹⁷O", "count": 1, "role": "the one with the most spin in HSE06", "place_Å": "-1.01 -1.24 -1.77", "neighbours": "1 Ge at 1.77 Å", "spin_on_each_atom": {"HSE06": 0.958, "DD-PBE0": 0.968, "r²SCAN": 0.931, "PBEsol": 0.8}, "spin_in_its_sphere_in_HSE06": {"s": 0.012, "p": 0.747}, "isotropic_a_MHz": {"HSE06": -36.6, "DD-PBE0": -42.9, "r²SCAN": -92.3}, "core's_part_of_a_in_HSE06_MHz": 118, "axial_b_MHz": {"HSE06": -138, "DD-PBE0": -139, "r²SCAN": -136, "PBEsol": -114}, "principal_values_in_HSE06_MHz": [-313, 103, 99.7], "axis_of_b_in_HSE06": "-0.11 0.35 0.93", "quadrupole_coupling_eQVzz/h_MHz": {"HSE06": -14.8, "DD-PBE0": -14.9, "r²SCAN": -14.3, "PBEsol": -11.4}, "η_in_HSE06": 0.87}, {"nucleus": "⁷³Ge", "count": 1, "place_Å": "-2.72 -0.98 -2.18", "from_the_nearest_atom_with_the_most_spin_Å": 1.77, "neighbours": "4 O at 1.74 to 1.77 Å", "spin_on_each_atom": {"HSE06": -0.005, "DD-PBE0": -0.005, "r²SCAN": -0.008, "PBEsol": -0.005}, "spin_in_its_sphere_in_HSE06": {"s": -0.008, "p": -0.012, "d": 0.008}, "isotropic_a_MHz": {"HSE06": 25.8, "DD-PBE0": 26.5, "r²SCAN": 26.1, "PBEsol": 25.3}, "axial_b_MHz": {"HSE06": -0.61, "DD-PBE0": -0.65, "r²SCAN": -0.59, "PBEsol": -0.51}, "principal_values_in_HSE06_MHz": [27.0, 25.9, 24.6], "quadrupole_coupling_eQVzz/h_MHz": {"HSE06": 5.52, "DD-PBE0": 5.22, "r²SCAN": 6.5, "PBEsol": 10.1}, "η_in_HSE06": 0.32}, {"nucleus": "¹⁷O", "count": 1, "place_Å": "-0.38 -1.58 -4.56", "from_the_nearest_atom_with_the_most_spin_Å": 2.88, "neighbours": "2 Ge at 1.74 to 1.75 Å", "spin_on_each_atom": {"HSE06": 0.014, "DD-PBE0": 0.012, "r²SCAN": 0.017, "PBEsol": 0.018}, "spin_in_its_sphere_in_HSE06": {"s": 0.001, "p": 0.011}, "isotropic_a_MHz": {"HSE06": -9.66, "DD-PBE0": -9.39, "r²SCAN": -11.2, "PBEsol": -7.33}, "core's_part_of_a_in_HSE06_MHz": 1.73, "axial_b_MHz": {"HSE06": -2.6, "DD-PBE0": -2.3, "r²SCAN": -3.2, "PBEsol": -3.06}, "principal_values_in_HSE06_MHz": [-14.9, -7.08, -7.05], "axis_of_b_in_HSE06": "-0.29 0.24 0.92", "quadrupole_coupling_eQVzz/h_MHz": {"HSE06": -7.57, "DD-PBE0": -7.62, "r²SCAN": -7.29, "PBEsol": -7.33}, "η_in_HSE06": 0.6}, {"nucleus": "⁷³Ge", "count": 1, "place_Å": "-4.33 -2.93 -4.09", "from_the_nearest_atom_with_the_most_spin_Å": 4.39, "neighbours": "4 O at 1.73 to 1.74 Å", "spin_on_each_atom": {"HSE06": 0.0, "DD-PBE0": 0.0, "r²SCAN": 0.0, "PBEsol": 0.0}, "isotropic_a_MHz": {"HSE06": 0.84, "DD-PBE0": 0.78, "r²SCAN": 1.18, "PBEsol": 1.29}, "axial_b_MHz": {"HSE06": -0.01, "DD-PBE0": -0.01, "r²SCAN": -0.01, "PBEsol": -0.05}, "principal_values_in_HSE06_MHz": [0.87, 0.85, 0.82], "quadrupole_coupling_eQVzz/h_MHz": {"HSE06": 7.32, "DD-PBE0": 7.59, "r²SCAN": 6.78, "PBEsol": 6.21}, "η_in_HSE06": 0.79}], "agreement_between_methods": {"about": "Each is against HSE06. The overlap is 1 − Σ|s − s′|/Σ(|s| + |s′|) over all atoms, and is 1 where their spins are the same. The counts and the mean are over the shells above that have a principal value of 5 MHz or more in HSE06, and the mean is of the changes' sizes, in the principal value whose axis lies nearest to that of HSE06's largest.", "DD-PBE0": {"overlap_of_the_atoms'_spins": 0.99, "shells_with_the_same_sign_of_a": "5 of 5", "same_strongest_shell": true, "mean_change_in_the_largest_principal_value_percent": 6}, "r²SCAN": {"overlap_of_the_atoms'_spins": 0.97, "shells_with_the_same_sign_of_a": "5 of 5", "same_strongest_shell": true, "mean_change_in_the_largest_principal_value_percent": 26}, "PBEsol": {"overlap_of_the_atoms'_spins": 0.84, "shells_with_the_same_sign_of_a": "5 of 5", "same_strongest_shell": true, "mean_change_in_the_largest_principal_value_percent": 71}}, "host_crystal": {"space_group": "P3_121", "primitive_cell_Å": ["4.9873 0.0000 0.0000", "-2.4936 4.3191 0.0000", "0.0000 0.0000 5.6746"], "supercell_matrix": [[0, 1, -2], [2, -1, 0], [-3, -2, 0]], "nearest_image_Å": 12.4}, "run_times": ["a rough start in PBEsol or PBEsol+U, an HSE06 relaxation, and the couplings in HSE06 and then in the three other methods, in VASP (125 atoms): 30,483 s on 16 vCPUs (AMD EPYC)."]}